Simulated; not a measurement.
{"formula": "K2Ti4O9", "space_group": "C2/m", "property": "effective masses", "method": {"name": "r²SCAN without spin–orbit coupling or phonons, as the bare bands' conductivity masses, averaged over each edge's carriers at 300 K", "program": "The DFT code and BoltzTraP2 26.3.1", "known_error": "We have no test on bands as narrow as its holes', whose masses depend strongly on the functional, and whose real carriers often hop as small polarons, while in our tests the electrons' masses of 12 semiconductors were 8% off HSE06's."}, "notes": ["A carrier's mass is the harmonic mean over directions.", "The distance to the next band is the least at one k-point, among the states within 0.1 eV of the edge.", "Values are capped at 50 mₑ. A heavier mass is only rough, and the interpolation's noise can make it far too light.", "Coordinates of k are in the reciprocal axes of the conventional cell.", "The remaining notes are on the crystal's structure and ground state.", "In a wide-gap oxide of Ti, V, Nb, Ta, Mo or W, the gap in r²SCAN is typically 0 to 15% below the measured edge of absorption, by our tests."], "values": {"electron_mass_mₑ": 2.8, "electron_masses_by_direction_mₑ": {"along b": 0.95, "at 2° from c": "over 50", "at 2° from the normal to the bc plane": "over 50"}, "electron_density_of_states_mass_mₑ": 5.8, "effective_density_of_conduction_states_at_300_K_per_cm3": 3.5e+20, "conduction_bottom_at": "zone-boundary point k = (1, 0, 0)", "distance_to_the_next_conduction_band_eV": 0.06, "hole_mass_mₑ": 13, "hole_masses_by_direction_mₑ": {"along c": 8.0, "along b": 11, "normal to the bc plane": "over 50"}, "hole_density_of_states_mass_mₑ": 12, "effective_density_of_valence_states_at_300_K_per_cm3": 1e+21, "valence_top_at": "near k = (1, 0.46, 0)", "distance_to_the_next_valence_band_eV": 0.0}, "structure": {"cell": {"a": 18.35, "b": 3.772, "c": 12.035, "beta": 106.77}, "sites": [["K", "4i", 0.0227, 0, 0.329], ["K", "4i", 0.0834, 0, 0.0826], ["Ti", "4i", 0.2537, 0, 0.834], ["Ti", "4i", 0.2971, 0, 0.6042], ["Ti", "4i", 0.3395, 0, 0.3767], ["Ti", "4i", 0.3788, 0, 0.1389], ["O", "4i", 0.1499, 0, 0.8562], ["O", "4i", 0.1913, 0, 0.6407], ["O", "4i", 0.23, 0, 0.4215], ["O", "4i", 0.2681, 0, 0.2007], ["O", "4i", 0.3175, 0, 0.9734], ["O", "4i", 0.3384, 0, 0.7579], ["O", "4i", 0.3783, 0, 0.5395], ["O", "4i", 0.417, 0, 0.318], ["O", "4i", 0.4678, 0, 0.12]], "relaxed_in": "r²SCAN", "starting_structure": "a calculated one from the Materials Project"}, "ground_state": {"method": "r²SCAN", "program": "dft", "energy_above_hull_meV_per_atom": 0, "magnetic_order": "none"}, "notes_on_the_results": {"notes": ["Electrons, whose edge lies at the zone-boundary point k = (1, 0, 0): 0.95 mₑ along b, 140 at 2° from c and 1700 at 2° from the normal to the bc plane, with a harmonic mean of 2.83. Their density-of-states mass, with all bands and valleys, is 5.78 mₑ. At the edge's own wavevector, the next band lies 0.14 eV higher. Among the states within 0.1 eV of the edge, that vertical distance falls to about 0.06 eV.", "Holes, whose edge lies at a point near k = (1, 0.46, 0): 7.99 mₑ along c, 10.9 along b and 83 normal to the bc plane, with a harmonic mean of 13.1. Their density-of-states mass, with all bands and valleys, is 12.0 mₑ. At the edge's own wavevector, the next band lies 0.04 eV lower. Among the states within 0.1 eV of the edge, that vertical distance falls to zero."]}, "run_times": {"this_property": ["r²SCAN single point with band energies, 5 runs (30 atoms, 36 k-points): from 14 s (bands at 43 k-points) to 48 s (bands at 320 k-points) on 16 vCPUs (AMD EPYC), summing to 2.9 min.", "r²SCAN single point with band energies (30 atoms, 36 k-points, bands at 1 k-point): 21 s on 4 vCPUs (AMD EPYC).", "BoltzTraP2, band interpolation and Boltzmann transport (30 atoms, 14 bands, 540 irreducible k-points): 8 s on 4 vCPUs (AMD EPYC).", "Together these used 48 vCPU-minutes."]}}